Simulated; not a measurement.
{"formula": "Na2MgSiO4", "space_group": "Pc", "property": "band gap under pressure", "method": {"name": "r²SCAN, from cells of slightly less and more volume with the shape and atoms relaxed, at 0 K", "program": "dft", "known_error": "In our tests of r²SCAN on nine mostly stiff crystals without moments, the gap's dE/d ln V was on average 1.0 eV from the measured one and its dE/dP 7 meV per GPa, though a soft crystal's error per GPa can be many times that."}, "notes": ["The remaining notes are on the crystal's structure and ground state.", "The gap in r²SCAN is typically 20 to 30% too narrow, by our tests."], "structure": {"cell": {"a": 5.246, "b": 5.491, "c": 8.725, "beta": 126.8}, "sites": [["Na", "2a", 0, 0.1702, 0], ["Na", "2a", 0.2516, 0.3161, 0.7553], ["Mg", "2a", 0.735, 0.3147, 0.2494], ["Si", "2a", 0.483, 0.1864, 0.502], ["O", "2a", 0.1458, 0.2122, 0.4729], ["O", "2a", 0.4328, 0.2893, 0.3095], ["O", "2a", 0.5873, 0.1016, 0.0321], ["O", "2a", 0.7544, 0.3436, 0.6928]], "relaxed_in": "r²SCAN", "starting_structure": "a measured one from the Crystallography Open Database"}, "values": {"gap_slope_with_pressure_meV_per_GPa": 73.2, "gap_slope_with_log_volume_eV": -5.78, "least_direct_gap_slope_with_log_volume_eV": -5.93, "hydrostatic_bulk_modulus_GPa": 79.1}, "ground_state": {"method": "r²SCAN", "program": "dft", "energy_above_hull_meV_per_atom": 0, "band_gap_eV": 4.56, "magnetic_order": "none"}, "notes_on_the_results": {"notes": ["With 2% less and more volume (steps of 0.02 in ln V), and the shape and atoms relaxed, the pressure changes by +1.64 and −1.52 GPa, which is a bulk modulus of 79.1 GPa. Each 1% of volume changes a by 0.43%, b by 0.40% and c by 0.26%, and the angles too.", "The r²SCAN gap changes by +116 meV when squeezed and by −115 meV when stretched, so dE/d ln V is −5.78 eV and dE/dP is 73.2 meV per GPa.", "The least direct gap changes by +119 meV when squeezed and by −118 meV when stretched, so its dE/d ln V is −5.93 eV and its dE/dP is 75.0 meV per GPa."]}, "run_times": {"this_property": ["r²SCAN relaxation in a fixed cell, 9 runs (16 atoms, 200 k-points): from 16 s to 33 s (both of those: 2 steps) on 16 vCPUs (AMD EPYC), summing to 4.0 min.", "r²SCAN single point with band energies (16 atoms, 54 k-points, bands at 54 k-points): 19 s on 4 vCPUs (AMD EPYC).", "r²SCAN single point with band energies, 2 runs (16 atoms, bands at 54 k-points): 8 s (48 k-points) and 11 s (54 k-points) on 16 vCPUs (AMD EPYC).", "Together these used 70 vCPU-minutes."]}}